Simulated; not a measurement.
{"formula": "NiAgSn6", "space_group": "R-3", "property": "electric field gradients and quadrupole couplings", "method": {"name": "r²SCAN", "program": "our DFT code", "known_error": "In our tests on 74 crystals, 83 quadrupole couplings of various elements lay typically 10% from the measured ones, and within 25% four times in five, though small ones can be far off."}, "notes": ["The gradients are for atoms at rest. Vzz is the tensor's principal value of largest size. A coupling is the size of eQVzz/h, for the isotope's tabulated quadrupole moment Q (Stone, IAEA, INDC(NDS)-0833, 2021).", "Spin–orbit coupling is left out, which can move the gradients at and beside Sn. In our tests it moved some heavy elements' by next to nothing, and Bi's in Bi₂Se₃ by over half.", "The gradient at Ni is less sure than the known error says. In our repeats of gradients over 0.3 × 10²¹ V/m² that passed our other checks, our DFT code's and VASP's sizes differed by over a quarter at 17 of 48 sites of Ni and 12 of 44 of Ir, against 4% of all others.", "The remaining notes are on the crystal's structure and ground state.", "r²SCAN puts grey tin, the reference for Sn, about 0.1 eV per atom too far below white tin, the metal (against the real difference in Mehl et al., arXiv:2010.07168). So a metal's formation energy can be about 0.1 eV too high for each Sn atom, as our fit to measured intermetallics also finds, with a wide scatter. That changes its energy above the hull only where elemental Sn is a competing phase."], "caution": "Some of these results are doubtful; see the notes after them.", "values": {"sites": {"Ni": {"Vzz_1e21_V_per_m2": -1.01, "asymmetry": 0.0, "Vzz_axis": "along c", "isotope": "61Ni", "quadrupole_coupling_size_MHz": 3.94, "highest_NQR_line_MHz": 1.97}, "Ag": {"Vzz_1e21_V_per_m2": 2.41, "asymmetry": 0.0}, "Sn": {"Vzz_1e21_V_per_m2": -15.8, "asymmetry": 0.31}}}, "structure": {"cell": {"a": 6.465, "c": 16.04}, "sites": [["Ni", "3a", 0, 0, 0], ["Ag", "3b", 0, 0, 0.5], ["Sn", "18f", 0.0334, 0.4053, 0.4137]], "relaxed_in": "r²SCAN", "starting_structure": "a calculated one from the Alexandria database"}, "ground_state": {"method": "r²SCAN", "program": "our DFT code", "energy_above_hull_meV_per_atom": 153, "magnetic_order": "none"}, "notes_on_the_results": {"notes": ["At Ni, a coarser mesh of k-points changes the gradient by 7%.", "By Löwdin's projections, Ni's d orbitals hold 8.95 electrons, and dxy + dx²−y² − (dxz + dyz)/2 − dz² is −0.08, with z along the axis of Vzz. These counts move charge from anions to cations, so they compare only between sites with like neighbours, and to about 0.03 electron. A positive imbalance makes Vzz more positive, but uneven p orbitals, which aren't counted, often outweigh it.", "At Ag and Sn, a coarser mesh of k-points may change the gradient by up to a quarter, or by 0.04 × 10²¹ V/m² where it is small."]}, "run_times": {"this_property": ["Our DFT code, r²SCAN single point with electric field gradients, 2 runs (8 atoms): 11 s (10×10×10 k-mesh) and 30 s (13×13×13 k-mesh) on 16 vCPUs.", "Our DFT code, r²SCAN single point (8 atoms, 448 k-points): 47 s on 4 vCPUs (Intel Xeon).", "Together these used 14 vCPU-minutes."]}}